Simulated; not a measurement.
{"formula": "K3CaNi2F9", "space_group": "P-3m1", "property": "relaxed structure and formation energy", "method": {"name": "r²SCAN+U (U = 2.4 eV on Ni)", "program": "dft", "known_error": "On oxides and halides with a U in our tests, it missed measured formation enthalpies by 0.03 eV per atom and volumes by 1% on average. Its competing phases and elements may have used any of our builds. Put on one zero, their energies agreed within 0.13 meV per atom in nine of ten, but about one magnetic run in fifty ended in another state."}, "notes": ["A learned potential took the relaxation's first steps, and DFT finished it. No distortion of lower symmetry was looked for, except any that an order of spins or orbitals brings, so the crystal may be unstable against one.", "The hull is built from a list of measured and predicted phases of these elements, in the same method. Most of those were relaxed by a learned potential and then loosely by DFT, which in a few left the potential's cell as it was.", "The energies of the metals with a U, and of O₂, F₂ and Cl₂, each have a shift that is fitted to measured formation enthalpies.", "In our tests on fluorides of Cr and Co, the method favoured the metal's higher valence by about 0.2 eV per metal atom, which bears on the energy above the hull.", "A label such as K1 counts that element's sites, in the structure's order.", "The formation energy is relative to bcc K, fcc Ca, Ni's fitted energy and F₂'s fitted energy.", "Our list of phases has no other structure of this formula, so none was compared.", "In our tests on five chlorides and bromides, the gap in r²SCAN with a U was up to 1.5 eV too narrow. We have tested no fluoride, whose gap may be several eV too narrow.", "r²SCAN+U can choose the wrong magnetic order, or give one to a crystal that really has none."], "structure": {"cell": {"a": 5.836, "c": 7.224}, "sites": [["K", "1a", 0, 0, 0], ["K", "2d", "1/3", "2/3", 0.3167], ["Ca", "1b", 0, 0, 0.5], ["Ni", "2d", "1/3", "2/3", 0.8423], ["F", "3e", 0.5, 0, 0], ["F", "6i", 0.1741, 0.8259, 0.6817]], "relaxed_in": "r²SCAN+U (U = 2.4 eV on Ni)", "before_relaxation": {"source": "a calculated one from the Alexandria database", "space_group": "P-3m1", "cell": {"a": 5.916, "c": 7.31}, "sites": [["K", "1a", 0, 0, 0], ["K", "2d", "1/3", "2/3", 0.3177], ["Ca", "1b", 0, 0, 0.5], ["Ni", "2d", "1/3", "2/3", 0.8414], ["F", "3e", 0.5, 0, 0], ["F", "6i", 0.1742, 0.8258, 0.6809]]}}, "values": {"formation_energy_eV_per_atom": -3.017, "energy_above_hull_meV_per_atom": 18, "band_gap_eV": 5.45, "gap_is_direct": false, "least_direct_gap_eV": 5.47, "density_g_per_cm3": 3.47, "volume_Å3_per_atom": 14.21, "magnetic_order": "antiferromagnetic", "kind_of_order_is_decided_in_this_method": true, "net_moment_μB_per_formula_unit": 0.0, "dimensions_of_bonding": 3, "is_polar": false, "nearest_neighbours_Å": {"Ni–F": 1.98, "Ca–F": 2.2, "K–F": 2.84}, "neighbours": {"K1": "12 F (6 at 2.90 and 6 at 2.92 Å) [KF₁₂ cuboctahedron]", "K2": "12 F (3 at 2.84, 6 at 2.92 and 3 at 3.09 Å) [KF₁₂ cuboctahedron]", "Ca": "6 F at 2.20 Å [CaF₆ octahedron]", "Ni": "6 F (3 at 1.98 and 3 at 2.03 Å) [NiF₆ octahedron]", "F1": "2 Ni at 2.03 Å (180° apart) and 4 K (2 at 2.84 and 2 at 2.92 Å)", "F2": "1 Ni at 1.98 Å, 1 Ca at 2.20 Å and 4 K (1 at 2.90, 2 at 2.92 and 1 at 3.09 Å)"}, "shortest_distances_of_other_pairs_Å": {"K–Ni": 3.43, "K–Ca": 3.61}, "lowest_mixture_of_other_formulas": [{"formula": "K3Ni2F7", "space_group": "I4/mmm", "share_of_atoms": 0.8, "formation_energy_eV_per_atom": -2.728, "structure_is_from": "the Materials Project"}, {"formula": "CaF2", "space_group": "Fm-3m", "share_of_atoms": 0.2, "formation_energy_eV_per_atom": -4.259, "structure_is_from": "the Materials Project"}], "energy_above_that_mixture_meV_per_atom": 18}, "notes_on_the_results": {"notes": ["Through its 6 F, Ca shares corners with 6 Ni. Through its 6 F, Ni shares corners with 3 Ca and 3 Ni (Ni–F–Ni 180°). That count leaves out K.", "Occupations of the d shells' natural orbitals, out of 1 for each spin, with U = 2.4 eV on Ni: Ni, majority 1.00 × 5 and minority 1.00 × 3, 0.10 × 2.", "The band gap is indirect, from L to K. The least direct gap lies at L."]}, "run_times": {"relaxation_and_ground_state": ["The learned potential PET-OMat, first guess at the structure, which DFT may not use (15 atoms): 9 s on 4 vCPUs (AMD EPYC).", "r²SCAN+U single point, 6 runs: from 8 s (15 atoms, 4×4×4 k-mesh, spin-polarised, light settings) to 41 s (30 atoms, 32 k-points, spin-polarised, light settings) on 4 vCPUs (Intel Xeon), summing to 2.5 min.", "r²SCAN+U single point, 6 runs (spin-polarised): from 7 s (30 atoms, 32 k-points, light settings) to 18 s (15 atoms, 240 k-points) on 16 vCPUs, summing to 66 s.", "r²SCAN+U relaxation (15 atoms, 4×4×4 k-mesh, spin-polarised, 5 steps): 11 s on 16 vCPUs (Intel Xeon).", "r²SCAN+U single point with band energies, 2 runs (15 atoms, 240 k-points, spin-polarised): 10 s (bands at 28 k-points) and 29 s (bands at 40 k-points) on 16 vCPUs.", "Together these used 41 vCPU-minutes."]}}